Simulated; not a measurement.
{"formula": "Y2O2Te", "space_group": "P6_3/mmc", "property": "refractive index and optical absorption", "method": {"name": "r²SCAN by independent particles, moved to HSE06's gap, without excitons, local fields, phonons or spin–orbit coupling", "program": "dft", "known_error": "In our tests on 54 crystals with direct gaps over 1.2 eV, it missed the refractive index measured below the gap by 3% on average, while Abbe numbers were about a quarter too high, and absorption near the edge was often only half the measured."}, "notes": ["If p, d or f levels of Te form a band edge, spin–orbit coupling mixes them, which can brighten a weak or forbidden transition, though not one that parity forbids, and can shrink the spread between polarisations.", "The onsets share the error of HSE06's gap. In our tests on 150 semiconductors to which it gave 1 to 4 eV, HSE06 missed the measured gap by 0.3 eV on average, and was up to about 1 eV too narrow in ionic ones.", "The remaining notes are on the crystal's structure and ground state.", "With spin–orbit coupling a gap in r²SCAN is usually too narrow, so it needn't be nearer the real one than the gap without."], "caution": "Some of these results are doubtful; see the notes after them.", "values": {"refractive_index_at_long_wavelengths": 2.44, "electronic_permittivity": 5.94, "refractive_index_at_589_nm": 2.6, "refractive_index_at_589_nm_by_polarisation": {"across c": 2.58, "along c": 2.65}, "birefringence_at_long_wavelengths": 0.096, "birefringence_at_589_nm": 0.07, "abbe_number": null, "onset_of_direct_absorption_at_1_per_μm_eV": 2.32, "onset_above_band_gap_eV": 0.81, "onset_of_direct_absorption_at_10_per_μm_eV": 3.53, "direct_absorption_at_589_nm_per_μm": 0.58, "efficiency_of_an_ideal_solar_cell_0.5_μm_thick_by_direct_absorption_percent": 12.5}, "structure": {"cell": {"a": 3.906, "c": 14.388}, "sites": [["Y", "4f", "1/3", "2/3", 0.0973], ["O", "4f", "1/3", "2/3", 0.5597], ["Te", "2b", 0, 0, 0.25]], "relaxed_in": "r²SCAN", "starting_structure": "a guess, made by putting other elements into another crystal's structure, and relaxing or resizing it with learned potentials"}, "ground_state": {"method": "r²SCAN", "program": "dft", "energy_above_hull_meV_per_atom": 82, "magnetic_order": "none"}, "notes_on_the_results": {"notes": ["Every transition is moved up by 0.37 eV, which makes the least direct gap 1.50 eV, as in HSE06. That is also its band gap.", "The transition across r²SCAN's least direct gap, at Γ, is forbidden or nearly so: its Kane energy 2|p|²/m is under 0.01 eV. The first transition at that point whose mean Kane energy is 1 eV or more lies 0.94 eV higher.", "Direct absorption that is under 1 per μm, but can still matter in a thick piece, begins at the least direct gap of 1.50 eV.", "Some polarisation reaches 1 per μm at 2.16 eV, and at 3.42 eV all of them do, a spread of 1.26 eV. By axis, it is first reached at 2.16 eV across c and 3.42 eV along c.", "Up to 9 eV, the mean ε₂, smoothed by 0.1 eV, has peaks of 9.9 at 5.9 eV and 8.3 at 7.5 eV.", "Light of 589 nm lies above the direct gap, so the index there is the real part of a complex one, which we haven't tested and which can change fast with the wavelength. The mean index rises by 0.0913 from 656 to 486 nm, for an Abbe number of 17.5, which doesn't count, since the crystal absorbs at or near those wavelengths.", "Sunlight (AM1.5G) offers 28.9 mA/cm² above the band gap of 1.50 eV, of which a film 500 nm thick on a mirror, with no reflection at its front, absorbs 11.5. With only the radiative loss of a perfect absorber with that gap, a film's efficiency would be 12.5%.", "Spin–orbit coupling, which is left out, narrows the least direct gap by 0.31 eV, and may move the onsets by as much. The absorption at 589 nm could then be much stronger. A solar cell's efficiency could be far from this one.", "The remaining notes are on the crystal's structure and ground state.", "The crystal lies 82 meV per atom above another structure of this formula, one from the Materials Project in space group I4/mmm.", "At its size, the gap in r²SCAN is typically 20 to 40% too narrow, by our tests, and can be under half the real one."]}, "run_times": {"this_property": ["HSE06 single point with band energies (10 atoms, 98 k-points, bands at 2 k-points): 58 s on 16 vCPUs (Intel Xeon).", "r²SCAN single point with independent-particle optics (10 atoms, 98 k-points, 108 bands, k·p interpolation between the k-points): 43 s on 4 vCPUs (AMD EPYC).", "r²SCAN single point with independent-particle optics (10 atoms, 98 k-points, 1 k-point for the optics, 35 empty bands): 11 s on 4 vCPUs (Intel Xeon).", "Together these used 19 vCPU-minutes."]}}